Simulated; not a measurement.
{"formula": "HfZrPt2", "space_group": "Amm2", "property": "relaxed structure and formation energy", "method": {"name": "r²SCAN", "program": "dft", "known_error": "On alloys and other crystals with few anions or none in our tests, it missed measured formation enthalpies by 0.05 eV per atom and volumes by 1.5% on average. Its competing phases and elements may have used any of our builds. Put on one zero, their energies agreed within 0.13 meV per atom in nine of ten, but about one magnetic run in fifty ended in another state."}, "notes": ["A learned potential took the relaxation's first steps, and DFT finished it. No distortion of lower symmetry was looked for, except any that an order of spins or orbitals brings, so the crystal may be unstable against one.", "The values with spin–orbit coupling rest on a further run, with no atom moved. All the others leave it out.", "The hull is built from a list of measured and predicted phases of these elements, in the same method. Most of those were relaxed by a learned potential and then loosely by DFT, which in a few left the potential's cell as it was.", "In our tests the cohesive energies of 22 transition metals missed by 0.4 eV per atom on average, and a compound carries its elements' errors in proportion.", "The states at the Fermi level are averaged over about 0.1 eV.", "A label such as Pt1 counts that element's sites, in the structure's order.", "The formation energy is relative to hcp Hf, ω-Zr (lower in r²SCAN than its usual form) and fcc Pt.", "Our list of phases has no other structure of this formula, so none was compared."], "structure": {"cell": {"a": 4.278, "b": 3.411, "c": 10.36}, "sites": [["Hf", "2a", 0, 0, 0], ["Zr", "2b", 0.5, 0, 0.2832], ["Pt", "2a", 0, 0, 0.7336], ["Pt", "2b", 0.5, 0, 0.5487]], "relaxed_in": "r²SCAN", "before_relaxation": {"source": "a calculated one from the Open Quantum Materials Database", "space_group": "Amm2", "cell": {"a": 4.306, "b": 3.413, "c": 10.357}, "sites": [["Hf", "2a", 0, 0, 0], ["Zr", "2b", 0.5, 0, 0.2837], ["Pt", "2a", 0, 0, 0.7336], ["Pt", "2b", 0.5, 0, 0.5499]]}}, "values": {"formation_energy_eV_per_atom": -1.213, "energy_above_hull_meV_per_atom": 1, "cohesive_energy_eV_per_atom": 7.07, "band_gap_eV": 0.0, "states_at_fermi_level_per_eV_per_atom": 0.38, "unenhanced_sommerfeld_coefficient_mJ_per_K2_per_mol_of_atoms": 0.89, "density_g_per_cm3": 14.5, "volume_Å3_per_atom": 18.89, "magnetic_order": "none", "formation_energy_with_spin_orbit_eV_per_atom": -1.207, "band_gap_with_spin_orbit_eV": 0.0, "states_at_fermi_level_with_spin_orbit_per_eV_per_atom": 0.39, "dimensions_of_bonding": 3, "is_polar": true, "nearest_neighbours_Å": {"Zr–Pt": 2.75, "Hf–Pt": 2.76}, "neighbours": {"Hf": "7 Pt (1 at 2.76, 4 at 2.78 and 2 at 2.96 Å), 2 Hf at 3.41 Å and 6 Zr (4 at 3.54 and 2 at 3.63 Å)", "Zr": "7 Pt (1 at 2.75, 4 at 2.78 and 2 at 2.97 Å), 2 Zr at 3.41 Å and 6 Hf (4 at 3.54 and 2 at 3.63 Å)", "Pt1": "3 Hf (1 at 2.76 and 2 at 2.96 Å), 4 Zr at 2.78 Å and 2 Pt at 2.87 Å", "Pt2": "3 Zr (1 at 2.75 and 2 at 2.97 Å), 4 Hf at 2.78 Å and 2 Pt at 2.87 Å"}, "lowest_mixture_of_other_formulas": [{"formula": "HfPt", "space_group": "Cmcm", "share_of_atoms": 0.5, "formation_energy_eV_per_atom": -1.221, "structure_is_from": "the Materials Project"}, {"formula": "ZrPt", "space_group": "Cmcm", "share_of_atoms": 0.5, "formation_energy_eV_per_atom": -1.207, "structure_is_from": "the Materials Project"}], "energy_above_that_mixture_meV_per_atom": 1}, "notes_on_the_results": {"notes": ["The relaxed crystal is itself among the listed phases, one from OQMD.", "No lower state came from starting with parallel or opposed spins."]}, "run_times": {"relaxation_and_ground_state": ["The learned potential PET-MAD, first guess at the structure, which DFT may not use (4 atoms): 13 s on 4 vCPUs (AMD EPYC).", "r²SCAN single point, 12 runs: from 9 s (4 atoms, 144 k-points, spin-polarised) to 35 s (8 atoms, 200 k-points, spin-polarised, light settings) on 4 vCPUs (AMD EPYC), summing to 3.5 min.", "r²SCAN relaxation (4 atoms, 480 k-points, 6 steps): 22 s on 4 vCPUs (AMD EPYC).", "r²SCAN relaxation (4 atoms, 3,000 k-points, 6 steps): 33 s on 16 vCPUs (AMD EPYC).", "r²SCAN single point with band energies (4 atoms, 576 k-points, bands at 446 k-points): 29 s on 4 vCPUs (AMD EPYC).", "r²SCAN single point with density of states (4 atoms, 1,944 k-points): 29 s on 4 vCPUs (AMD EPYC).", "r²SCAN+SOC single point with density of states (4 atoms, 1,944 k-points): 40 s on 16 vCPUs (AMD EPYC).", "Together these used 39 vCPU-minutes."]}}